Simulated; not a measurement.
{"formula": "HoPtAs", "space_group": "P6_3/mmc", "property": "Bader charges", "method": {"name": "r²SCAN, with Bader's analysis of the density", "program": "our DFT code", "known_error": "In our tests on ten compounds of lanthanides with 4f in the core, our DFT code's charge on the lanthanide was 0.03 to 0.08 e higher than VASP's, and no other element's differed by more."}, "notes": ["A Bader charge is not an oxidation state: in a salt it's usually smaller, and in an alloy it also counts how the atoms share the space.", "Our own script averages the atoms' charges, and gives any maximum of the density on a bond between two like atoms of a non-metal or metalloid to those atoms.", "Electrons between the atoms, as in an electride, count as an atom's unless the density has a maximum there.", "The values leave out spin–orbit coupling.", "The remaining notes are on the crystal's structure and ground state.", "Ho is calculated as trivalent, with its 4f electrons held in the core, so their moment and levels are left out. Its PAW file is pslibrary's, regenerated with an added f projector that was set by agreement with VASP.", "The ground state's values with spin–orbit coupling are our DFT code's without it, plus the changes that VASP finds in r²SCAN, since our DFT code can't add it with our PAW files that hold 4f electrons in the core."], "caution": "The crystal's structure or ground state is in some doubt; see the notes after the results.", "structure": {"cell": {"a": 4.257, "c": 15.139}, "sites": [["Ho", "2a", 0, 0, 0], ["Ho", "2b", 0, 0, 0.25], ["Pt", "4f", "1/3", "2/3", 0.1362], ["As", "4f", "1/3", "2/3", 0.6159]], "relaxed_in": "r²SCAN", "starting_structure": "a calculated one from the Materials Project"}, "values": {"mean_charges_e": {"Ho": 1.78, "Pt": -1.15, "As": -0.63}, "mean_basin_volumes_Å3": {"Ho": 15.4, "Pt": 23.3, "As": 20.7}}, "ground_state": {"method": "r²SCAN", "program": "our DFT code", "energy_above_hull_meV_per_atom": 0, "magnetic_order_without_4f_moments": "none"}, "notes_on_the_results": {"notes": ["The remaining notes are on the crystal's structure and ground state.", "Learned potentials relaxed some other structures of this formula and put them higher, and DFT didn't calculate them, so one may still be lower."]}, "run_times": {"this_property": ["Our DFT code, r²SCAN single point with Bader charges (12 atoms, 576 k-points): 29 s on 4 vCPUs (AMD EPYC)."]}}